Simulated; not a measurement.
{"formula": "Rb2SeBr4Cl2", "space_group": "I4/mmm", "property": "effective masses", "method": {"name": "r²SCAN+rVV10 without spin–orbit coupling or phonons, as the bare bands' conductivity masses, averaged over each edge's carriers at 300 K", "program": "The DFT code and BoltzTraP2 26.3.1", "known_error": "In our tests against HSE06 with spin–orbit coupling, r²SCAN's mean masses were 8% off for the electrons of 12 semiconductors and 13% off for the holes of nine, which were mostly too light."}, "notes": ["A carrier's mass is the harmonic mean over directions.", "The distance to the next band is the least at one k-point, among the states within 0.1 eV of the edge.", "Values are capped at 50 mₑ. A heavier mass is only rough, and the interpolation's noise can make it far too light.", "Coordinates of k are in the reciprocal axes of the conventional cell.", "The remaining notes are on the crystal's structure and ground state.", "The gap of a halide in r²SCAN+rVV10 is typically 25 to 35% too narrow, by our tests."], "caution": "Some of these results are doubtful; see the notes after them.", "structure": {"cell": {"a": 7.32, "c": 10.201}, "sites": [["Rb", "4d", 0, 0.5, 0.25], ["Se", "2a", 0, 0, 0], ["Br", "8h", 0.2489, 0.2489, 0], ["Cl", "4e", 0, 0, 0.2369]], "relaxed_in": "r²SCAN+rVV10", "starting_structure": "a calculated one, made by putting other elements into a structure from the Materials Project or the Crystallography Open Database and relaxing it with the learned potential PET-OMat"}, "values": {"electron_mass_mₑ": 0.42, "electron_masses_by_direction_mₑ": {"in the ab plane": 0.37, "along c": 0.63}, "electron_density_of_states_mass_mₑ": 1.1, "effective_density_of_conduction_states_at_300_K_per_cm3": 2.8e+19, "conduction_bottom_at": "zone-boundary point k = (0.5, 0, 0.5)", "distance_to_the_next_conduction_band_eV": 1.15, "hole_mass_mₑ": 1.2, "hole_masses_by_direction_mₑ": {"in the ab plane": 0.83, "along c": "over 50"}, "hole_density_of_states_mass_mₑ": 2.9, "effective_density_of_valence_states_at_300_K_per_cm3": 1.2e+20, "valence_top_at": "Γ", "distance_to_the_next_valence_band_eV": 0.21}, "ground_state": {"method": "r²SCAN+rVV10", "program": "dft", "energy_above_hull_meV_per_atom": 4, "magnetic_order": "none"}, "notes_on_the_results": {"notes": ["Holes, whose edge lies at Γ: 0.83 mₑ in the ab plane and 60 along c, with a harmonic mean of 1.23. Their density-of-states mass, with all bands and valleys, is 2.86 mₑ. At the edge's own wavevector, the next band lies 0.35 eV lower. Among the states within 0.1 eV of the edge, that vertical distance falls to about 0.21 eV.", "HSE06 puts the valence top at zone-boundary point k = (0.5, 0.5, 0.5), so the holes' masses may differ from these.", "The remaining notes are on the crystal's structure and ground state.", "The crystal's relaxation began in space group I4/m with 9 atoms in the primitive cell, and ended within 0.03 Å of the higher symmetry of space group I4/mmm."]}, "run_times": {"this_property": ["r²SCAN+rVV10 single point with band energies (9 atoms, 75 k-points, bands at 27 k-points): 11 s on 4 vCPUs (Intel Xeon).", "r²SCAN+rVV10 single point with band energies, 5 runs (9 atoms, 75 k-points): from 11 s (bands at 163 k-points) to 19 s (bands at 320 k-points) on 16 vCPUs (AMD EPYC), summing to 68 s.", "BoltzTraP2, band interpolation and Boltzmann transport (9 atoms, 4 bands, 553 irreducible k-points): 11 s on 4 vCPUs (Intel Xeon).", "Together these used 20 vCPU-minutes."]}}